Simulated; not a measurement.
{"formula": "MgS", "space_group": "Fm-3m", "property": "barrier to an ion's migration", "of": {"ion": "Mg", "charge": 2, "mechanism": "vacancy", "path": "the easiest"}, "method": {"name": "HSE06 in a supercell, on paths from nudged elastic bands in the learned potential PET-MAD", "program": "The DFT code, with UPET 0.3.1 and ASE 3.30 for the paths", "known_error": "In our tests on 21 barriers of charged defects in insulators, nearly all of them vacancies, HSE06 missed the measured one by 0.16 eV on average and was too low in 17, where r²SCAN missed by 0.13 eV."}, "notes": ["The barrier is the least energy, above the lowest form of one isolated vacancy, at which the hops that were found join into an endless path. The energy to make the vacancy, its binding to other defects, and zero-point motion are left out.", "The supercell has 54 atoms and repeats every 11.0 Å, with the crystal's lattice held. The vacancy is made by removing Mg²⁺, against a uniform background charge, so no polaron goes with it. The lattice is r²SCAN's, and HSE06's own could give another barrier. The potential has no notion of charge, so its own energies may be those of another charge.", "The potential's own values, the neighbours at the saddle and the size corrections come from structures that the learned potential PET-MAD relaxed and DFT didn't. The potential was trained on r²SCAN, and has no notion of charge.", "Each energy has its own size correction, for the strain between the defect and its periodic copies, which the potential finds in a cell of 324 atoms. By a sum over point charges, the charge's interaction with its copies makes the barrier too high by about 0.8 eV divided by the static permittivity, which wasn't calculated.", "HSE06 samples the supercell's whole zone with one special k-point.", "Fixed settings of the search for hops, unless a run says otherwise: BFGS relaxes the defect's forms to 0.015 eV/Å or for 150 steps, whichever comes first. A band starts with 5 to 9 images between its ends, and has springs of 1 eV/Å² and the improved tangent. FIRE moves it to 0.3 eV/Å or for 25 steps, and then, with its top image climbing and looser limits for the others, to 0.04 eV/Å or for 80 steps. A band that passes a resting place is split there. A top image that hasn't settled is then moved on its own, by BFGS. A hop is given up if its ends relax to other places, if over 0.12 eV/Å is left on its top image, or if an atom jumps over 2.2 Å between images. In a larger cell BFGS relaxes each form and saddle to 0.01 eV/Å or for 110 steps, with a saddle kept from moving along its band. Any band still running 120 minutes into the search is stopped, and so is any relaxation at 180 minutes.", "Fixed settings of DFT's correction of a hop: it takes up to 10 quasi-Newton steps, which start from the potential's force constants and move no atom over 0.2 Å. They end once the next is predicted to change the energy by under 0.02 eV, or 0.06 after the last that is allowed, and that change is added. A saddle whose first forces reach 0.15 eV/Å (rms) is also tested by a step off it, if any step is left. HSE06 takes its own such steps after the semilocal functional's, from that one's geometry and force constants wherever it has settled the cell.", "The remaining notes are on the crystal's structure and ground state.", "The gap in r²SCAN is typically 20 to 30% too narrow, by our tests."], "caution": "Some of these results are doubtful; see the notes after them.", "structure": {"cell": {"a": 5.204}, "sites": [["Mg", "4a", 0, 0, 0], ["S", "4b", 0.5, 0.5, 0.5]], "relaxed_in": "r²SCAN", "starting_structure": "a measured one from the Crystallography Open Database"}, "values": {"barrier_eV": 1.13, "path_crosses_the_crystal": "in all three directions", "hops_calculated_in_DFT": [{"between": "two Mg sites", "length_Å": 3.68, "direction": "along ⟨110⟩", "saddle_above_the_lowest_form_eV": 1.13}], "neighbours_of_the_moving_ion": {"at_the_limiting_saddle": "4 S at 2.27 to 2.65 Å and 2 Mg at 2.95 Å", "nearest_other_atom_there": "Mg at 3.61 Å", "nearest_S_there_had_they_not_moved": "1.91 to 2.78 Å", "nearest_S_when_it_is_on_its_lattice_site": "6 at 2.60 Å"}, "size_correction_in_the_barrier_eV": -0.12, "by_the_learned_potential_alone": {"barrier_eV": 1.25, "energies_along_the_limiting_hop_without_size_correction_eV": [0.0, 0.25, 0.78, 1.23, 1.38, 1.26, 0.82, 0.27, 0.0], "limiting_hop_bows_by_Å": 0.5}}, "ground_state": {"method": "r²SCAN", "program": "dft", "energy_above_hull_meV_per_atom": 0, "magnetic_order": "none"}, "notes_on_the_results": {"notes": ["For the vacancy and the saddle, DFT's energy is that of a structure which the potential relaxed and DFT didn't, since DFT's forces on it were already small.", "For comparison, r²SCAN by the DFT code puts the limiting saddle 1.19 eV above the same form of the vacancy, with the same correction for the cell's size, where HSE06 has 1.13. The semilocal functional's forces were already small for the vacancy and the saddle, which it left as the potential had relaxed them.", "On the vacancy and the saddle as the potential had relaxed them, HSE06 found forces of 0.04 and 0.05 eV/Å (rms), so small that the gain from relaxing was only estimated.", "In the supercell the potential has 1.38 eV for the saddle that limits its own easiest path, and on the same structures, with no atom moved, a second potential, PET-OMat, has 1.14 eV.", "The search follows a limited number of forms and hops, and can miss a lower path. Of 2 candidate hops, 1 was followed to a saddle.", "The remaining notes are on the crystal's structure and ground state.", "Learned potentials relaxed some other structures of this formula and put them higher, and DFT didn't calculate them, so one may still be lower."]}, "run_times": {"this_property": ["HSE06 single point, 3 runs: from 7 s (2 atoms, 5×5×5 k-mesh) to 27 s (53 atoms, 1 k-point, charged cell) on 16 vCPUs, summing to 59 s.", "r²SCAN single point, 3 runs: from 4 s (2 atoms, 5×5×5 k-mesh) to 8 s (53 atoms, 1 k-point, charged cell) on 4 vCPUs (AMD EPYC), summing to 20 s.", "The learned potential PET-MAD, relaxations and nudged elastic bands for a vacancy's hops (53 atoms, at least 1 path, minima and saddles relaxed again with 323 atoms): 79 s on 16 vCPUs (AMD EPYC).", "The learned potential PET-MAD, finite-difference Hessian to precondition DFT's steps, 2 runs (53 atoms): 44 s each on 4 vCPUs (AMD EPYC).", "Together these used 44 vCPU-minutes."]}}